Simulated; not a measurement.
{"material": "amorphous Fe₇₂Nb₁₆B₁₂", "nominal_atomic_percent": {"B": 12.0, "Fe": 72.0, "Nb": 16.0}, "how_its_cells_were_made": "The learned potential PET-OMat-S 1.0 cooled 4 melts of about 100 atoms (starting temperature 2800 to 3500 K) at 78 to 95 K/ps, with its pressure corrected to DFT's, to 45% of their starting temperature, and then to 300 K in a few ps. VASP, in r²SCAN at one k-point, with collinear spin from a ferromagnetic start, then relaxed each glass's atoms and volume at 0 K. So fast a quench leaves more disorder than a real glass has, and the composition may really crystallise or unmix.", "cell": "Number 3 of 4. One cell's values scatter about the glass's.", "atoms_in_the_cell": {"B": 12, "Fe": 72, "Nb": 16}, "structure": {"method": "A learned potential's quench, relaxed in r²SCAN by VASP.", "cubic_cell_side_angstrom": 10.669, "positions_angstrom": {"B": [[5.54, 8.5, 0.51], [9.86, 2.66, 9.19], [3.98, 3.73, 3.32], [1.83, 5.19, 7.32], [5.46, 5.88, 9.26], [7.91, 9.48, 9.3], [9.28, 4.29, 2.36], [7.66, 1.55, 7.02], [9.14, 5.47, 3.84], [10.13, 7.04, 3.31], [7.5, 0.46, 5.59], [0.57, 3.14, 10.24]], "Fe": [[2.23, 10.4, 9.92], [6.01, 6.52, 0.42], [6.66, 4.14, 0.92], [3.81, 1.61, 9.93], [2.24, 0.12, 3.45], [4.02, 2.72, 7.57], [9.36, 4.13, 0.09], [0.98, 2.6, 4.71], [7.84, 0.44, 10.44], [3.8, 7.35, 1.3], [7.52, 5.17, 9.54], [7.99, 4.9, 5.66], [5.76, 2.85, 2.87], [9.52, 3.27, 4.19], [9.77, 1.21, 5.83], [3.98, 1.41, 2.39], [9.16, 3.21, 7.25], [4.74, 8.52, 6.65], [6.06, 0.87, 4.03], [6.95, 7.56, 9.03], [1.62, 7.76, 2.46], [1.75, 3.25, 6.81], [2.08, 8.92, 8.15], [7.22, 6.62, 4.15], [8.96, 8.39, 7.93], [3.01, 6.96, 6.66], [3.87, 3.48, 1.06], [5.83, 1.82, 0.54], [5.52, 4.02, 5.2], [8.49, 0.36, 3.83], [0.99, 10.03, 1.44], [1.26, 6.97, 4.65], [9.44, 7.08, 5.34], [9.01, 0.67, 8.33], [3.98, 5.13, 7.82], [7.47, 4.31, 3.35], [4.2, 10.25, 4.83], [0.12, 3.16, 1.74], [10.66, 4.83, 5.85], [7.23, 7.58, 6.4], [9.82, 6.71, 9.81], [2.13, 3.12, 2.8], [7.8, 2.72, 9.67], [8.4, 8.51, 3.1], [7.54, 2.49, 5.07], [2.48, 3.74, 9.36], [9.25, 10.25, 1.66], [3.77, 5.54, 10.54], [7.82, 8.58, 0.48], [5.27, 3.74, 9.56], [5.7, 10.06, 9.88], [1.98, 6.32, 9.02], [8.81, 5.82, 7.67], [1.64, 0.63, 5.88], [10.2, 7.97, 1.36], [0.08, 9.91, 7.05], [6.07, 7.92, 2.43], [5.17, 6.4, 5.46], [6.67, 3.44, 7.4], [2.21, 9.01, 5.71], [1.74, 8.03, 10.65], [1.87, 1.68, 0.75], [6.51, 9.21, 4.62], [6.24, 5.76, 7.41], [0.06, 1.14, 2.98], [8.79, 9.45, 5.75], [6.0, 1.47, 8.71], [0.48, 5.16, 3.29], [0.2, 4.54, 8.58], [10.16, 1.31, 0.17], [5.66, 1.44, 6.25], [2.78, 5.53, 2.5]], "Nb": [[3.79, 7.9, 3.97], [5.29, 5.51, 2.76], [4.2, 7.89, 9.18], [10.3, 9.48, 9.82], [3.75, 0.1, 7.6], [8.38, 6.21, 1.6], [6.49, 10.34, 1.98], [3.68, 9.88, 1.21], [0.05, 9.31, 4.06], [3.58, 2.08, 4.97], [1.08, 1.52, 8.47], [2.82, 4.91, 5.06], [8.23, 2.15, 1.95], [0.43, 7.18, 7.23], [6.72, 9.97, 7.43], [1.07, 5.36, 0.61]]}}, "density": {"method": "The volume that VASP's r²SCAN gave after the learned potential's quench.", "known_error": "Against 31 measured amorphous metals it was 3% high on average, and its root-mean-square error in a change was 9%.", "g_per_cm3": 7.71}}